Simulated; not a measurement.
{"formula": "La2Pt5Ga3", "space_group": "Ibam", "property": "relaxed structure and formation energy", "method": {"name": "r²SCAN", "program": "our DFT code", "known_error": "On alloys and other crystals with few anions or none in our tests, it missed measured formation enthalpies by 0.05 eV per atom and volumes by 1.5% on average. Its competing phases and elements may have used any of our builds. Put on one zero, their energies agreed within 0.13 meV per atom in nine of ten, but about one magnetic run in fifty ended in another state."}, "notes": ["A learned potential took the relaxation's first steps, and DFT finished it. No distortion of lower symmetry was looked for, except any that an order of spins or orbitals brings, so the crystal may be unstable against one.", "The values with spin–orbit coupling rest on a further run, with no atom moved. All the others leave it out. In our tests on six compounds, our DFT code and VASP differed by 0.01 eV per atom on average in the coupling's effect on the formation energy.", "The hull is built from a list of measured and predicted phases of these elements, in the same method. Most of those were relaxed by a learned potential and then loosely by DFT, which in a few left the potential's cell as it was.", "In our tests the cohesive energies of 22 transition metals missed by 0.4 eV per atom on average, and a compound carries its elements' errors in proportion.", "The states at the Fermi level are averaged over about 0.1 eV.", "A label such as Pt1 counts that element's sites, in the structure's order.", "The formation energy is relative to double hcp La, fcc Pt and α-Ga.", "Our list of phases has no other structure of this formula, so none was compared."], "structure": {"cell": {"a": 10.004, "b": 13.329, "c": 5.864}, "sites": [["La", "8j", 0.232, 0.3635, 0], ["Pt", "4a", 0, 0, 0.25], ["Pt", "8g", 0, 0.2185, 0.25], ["Pt", "8j", 0.1138, 0.6286, 0], ["Ga", "4b", 0.5, 0, 0.25], ["Ga", "8j", 0.1432, 0.1078, 0]], "relaxed_in": "r²SCAN", "before_relaxation": {"source": "a calculated one from the Alexandria database", "space_group": "Ibam", "cell": {"a": 9.983, "b": 13.613, "c": 5.859}, "sites": [["La", "8j", 0.228, 0.3587, 0], ["Pt", "4a", 0, 0, 0.25], ["Pt", "8g", 0, 0.2136, 0.25], ["Pt", "8j", 0.1074, 0.6323, 0], ["Ga", "4b", 0.5, 0, 0.25], ["Ga", "8j", 0.1492, 0.1032, 0]]}}, "values": {"formation_energy_eV_per_atom": -1.039, "energy_above_hull_meV_per_atom": 19, "cohesive_energy_eV_per_atom": 5.52, "band_gap_eV": 0.0, "states_at_fermi_level_per_eV_per_atom": 0.52, "unenhanced_sommerfeld_coefficient_mJ_per_K2_per_mol_of_atoms": 1.23, "density_g_per_cm3": 12.42, "volume_Å3_per_atom": 19.55, "magnetic_order": "none", "formation_energy_with_spin_orbit_eV_per_atom": -1.015, "band_gap_with_spin_orbit_eV": 0.0, "states_at_fermi_level_with_spin_orbit_per_eV_per_atom": 0.52, "dimensions_of_bonding": 3, "is_polar": false, "nearest_neighbours_Å": {"Pt–Ga": 2.45, "La–Pt": 3.16}, "neighbours": {"La": "11 Pt at 3.16 to 3.73 Å and 6 Ga at 3.21 to 3.52 Å", "Pt1": "4 Ga at 2.50 Å, 4 Pt (2 at 2.91 and 2 at 2.93 Å) and 4 La at 3.56 Å [distorted cuboctahedron]", "Pt2": "2 Ga at 2.53 Å, 5 Pt (2 at 2.76, 1 at 2.91 and 2 at 2.93 Å) and 4 La (2 at 3.25 and 2 at 3.36 Å)", "Pt3": "3 Ga (1 at 2.45 and 2 at 2.53 Å), 2 Pt at 2.76 Å and 5 La at 3.16 to 3.73 Å [2 more Pt at 3.71 Å]", "Ga1": "4 Pt at 2.53 Å, 2 Ga at 2.93 Å and 4 La at 3.29 Å", "Ga2": "5 Pt (1 at 2.45, 2 at 2.50 and 2 at 2.53 Å) and 4 La (2 at 3.21, 1 at 3.49 and 1 at 3.52 Å)"}, "lowest_mixture_of_other_formulas": [{"formula": "La3Pt8Ga3", "space_group": "C2/m", "share_of_atoms": 0.467, "formation_energy_eV_per_atom": -1.066, "structure_is_from": "Alexandria"}, {"formula": "LaPt2Ga2", "space_group": "P4/nmm", "share_of_atoms": 0.333, "formation_energy_eV_per_atom": -1.074, "structure_is_by_analogy": true}, {"formula": "LaPt3Ga2", "space_group": "P6/mmm", "share_of_atoms": 0.2, "formation_energy_eV_per_atom": -1.013, "structure_is_from": "the Materials Project"}], "energy_above_that_mixture_meV_per_atom": 19}, "notes_on_the_results": {"notes": ["The relaxed crystal is itself among the listed phases, one from Alexandria.", "No lower state came from starting with parallel or opposed spins."]}, "run_times": {"relaxation_and_ground_state": ["The learned potential PET-MAD, first guess at the structure, which DFT may not use (20 atoms): 14 s on 4 vCPUs (AMD EPYC).", "Our DFT code, r²SCAN single point, 2 runs (20 atoms): 16 s (96 k-points, light settings) and 44 s (24 k-points, spin-polarised) on 4 vCPUs.", "Our DFT code, r²SCAN single point, 9 runs: from 15 s (20 atoms, 96 k-points, spin-polarised, light settings) to 36 s (40 atoms, 48 k-points, spin-polarised, light settings) on 16 vCPUs, summing to 3.3 min.", "Our DFT code, r²SCAN relaxation (20 atoms, 135 k-points, 7 steps): 26 s on 16 vCPUs (AMD EPYC).", "Our DFT code, r²SCAN single point with band energies (20 atoms, 135 k-points, bands at 116 k-points): 39 s on 16 vCPUs (Intel Xeon).", "Our DFT code, r²SCAN single point with density of states (20 atoms, 45 k-points, 360-point k-mesh for the density of states): 45 s on 16 vCPUs (Intel Xeon).", "Our DFT code, r²SCAN+SOC single point with density of states (20 atoms, 45 k-points, 360-point k-mesh for the density of states): 55 s on 16 vCPUs (AMD EPYC).", "Together these used 1.7 vCPU-hours."]}}